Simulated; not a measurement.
{"step": "dmap* → CH3N(CH3)CH2C(CH3)O* + H*", "abbreviations": {"dmap": "1-dimethylamino-2-propoxide, C5H12NO"}, "face": "η₂-CuAl(001)", "about": "Part of a network of reactions for the thermal atomic layer deposition of CuAl on itself. The slab was cut from the crystal at rev-vdW-DF2's lattice (a = 12.064, b = 4.085, c = 6.914 Å), and is 11.3 Å thick, with its lowest 70% of atoms held and Al and Cu outermost. That cell is monoclinic, with β = 124.9°. In rev-vdW-DF2 it had the lowest surface energy of 43 endings of 6 low-index faces that aren't polar, each in its smallest cell, at chemical potentials midway between those of the film's equilibria with its two neighbouring solids. In rev-vdW-DF2's tests of this slab with Cl, CO and an adatom, a finer k-mesh than the energies' moved an energy of adsorption by up to 0.02 eV (1.6%), a wider cell (where the site was the same) by 0.01 eV (1.1%), and more held layers by 0.05 eV (3.6%), where the percentages are of those energies' mean size. The film is taken to be this form of the crystal, though it may grow in another, or be amorphous.", "method": "Plane-wave PAW DFT in our DFT code. rev-vdW-DF2 made the structures and vibrations, from starts that learned potentials proposed, and r²SCAN+rVV10, optB88-vdW and RPBE are single points on those structures. optB88-vdW is close kin to rev-vdW-DF2, so their agreement shows little, and RPBE has no dispersion, so it binds large fragments too weakly. A star marks what is adsorbed. Each fragment is alone in its cell on a clean face, where a film that grows is crowded and rough. Energies are electronic, with no zero-point energy unless they say so. The slab is Al60Cu55, with its lowest 80 atoms held, in a cell of 1.23 nm² by 30 Å, with a dipole correction. Its k-mesh is 2×2 shifted for structures and 3×3 shifted for energies, which are extrapolated from a Gaussian smearing of 0.2 eV. Each energy had a search for lower electronic states. rev-vdW-DF2's also tested for a magnet, and the other methods have spin only where it found one. Wavenumbers are with the slab held still, so by the reduced mass the stretch of a bond to one of its atoms is too low, by up to about half where that atom is much the lighter. Reactants and products are each at their lowest found, and apart, from runs that aren't among those timed here. Atoms count as bonded within 1.22 times the sum of their covalent radii plus 0.1 Å, and hollows of different stacking aren't told apart.", "search": "The learned potential PET-MAD began 18 scans and 40 guesses with the bonds half made, and refined the lowest, which it also tried at 24 other places. Another learned potential climbed from 32 copies of the lowest tops. DFT tried 4 of the lowest paths, and a lower one may exist. Moves between sites and conformers are taken to be faster than the step. One calculator jumped between all these structures, which is the likely cause of any warning on its trajectory's energy.", "known_errors": ["Against 15 barriers of small molecules on Ru, Rh, Ir and NiAl, derived from measurements (three are those of functionals that match molecular beams, one of them RPBE), the mean absolute error was 0.41 eV (46% of the mean size) in rev-vdW-DF2, 0.50 (55%) in r²SCAN+rVV10, 0.35 (39%) in optB88-vdW and 0.16 (18%) in RPBE. On average rev-vdW-DF2 put the 7 from the gas 0.56 eV (77%) too low, the 5 splittings on the surface 0.29 eV (31%) too low and the 3 recombinations 0.28 eV (22%) too high. In rev-vdW-DF2, 29 differences between them of over 0.2 eV (0.87 on average) were 58% off, and 86% had the right sign. So rev-vdW-DF2 missed our pass mark (0.2 eV and 25%, with differences under 50% off and 85% right in sign). RPBE met it. Trends between faces are barely tested. No measured case had a halogen, a precursor or a large ligand, or was on Mo or a silicide.", "A random 162 steps were searched again on PET-MAD alone, about three times as hard and from another seed. In rev-vdW-DF2 its top was over 0.1 eV lower (about 14% of a typical barrier) in 24, and that much higher in 11. Only 10 of the lower ones were converged saddles that lead to the products, and those were at most 0.5 eV lower.", "As a test of the program alone, VASP made r²SCAN+rVV10 single points on the same structures for 1099 steps of smaller fragments without spin. Its barriers differed from our DFT code's by a mean 0.004 eV (0.6% of their mean size), and by at most 0.03."], "outcome": "The top is a saddle that was converged on DFT's forces, with a negative curvature along its mode. DFT relaxations from its two sides gave the structures before and after it. Those could stop at 0.05 eV/Å, so either may be a shelf and no true minimum.", "top_above_the_reactants_eV": {"r²SCAN+rVV10": 1.68, "RPBE": 1.59}, "reaction_energy_eV": {"rev-vdW-DF2": 0.26, "r²SCAN+rVV10": 0.34, "optB88-vdW": 0.18, "RPBE": 0.37, "range": "0.19 eV, 66% of their mean size (0.16 eV without RPBE)", "signs": "agree"}, "rates": {"about": "By transition-state theory, at kT/h over the highest in free energy of the top and the two sides, with no tunnelling, diffusion or count of equivalent paths. Where two fragments meet, a constant is per site, and is to be multiplied by both coverages. The adsorbate's atoms vibrate harmonically on a rigid slab, with imaginary modes and those under 50 cm⁻¹ raised to that, which understates the entropy of what is loosely bound.", "°C": [200, 300, 400], "forward": {"rev-vdW-DF2_zero_point_change_to_the_top_eV": -0.21, "rev-vdW-DF2_prefactor_over_the_top_at_300_°C_per_s": "7.0e+12", "log10_rate_constant_per_s": {"rev-vdW-DF2": [-2.3, 0.4, 2.4], "r²SCAN+rVV10": [-3.0, -0.1, 1.9], "optB88-vdW": [-2.3, 0.4, 2.3], "RPBE": [-2.0, 0.6, 2.5], "range": [1.0, 0.7, 0.6], "range_without_RPBE": [0.7, 0.5, 0.5]}}, "backward": {"rev-vdW-DF2_zero_point_change_to_the_top_eV": -0.04, "rev-vdW-DF2_prefactor_over_the_top_at_300_°C_per_s": "2.7e+13", "log10_rate_constant_per_s": {"rev-vdW-DF2": [-0.7, 1.8, 3.6], "r²SCAN+rVV10": [-0.6, 1.9, 3.7], "optB88-vdW": [-1.6, 1.1, 2.9], "RPBE": [0.7, 3.0, 4.6], "range": [2.3, 1.9, 1.7], "range_without_RPBE": [1.0, 0.8, 0.8]}}}, "in_rev-vdW-DF2": {"apart": {"dmap*": "O to 2 Al; N to 1 Al", "CH3N(CH3)CH2C(CH3)O*": "C to 1 Al; O to 1 Al; N to 1 Al", "H*": "H to 1 Al"}, "along_the_path": {"before": {"eV_against_the_top_on_the_structures_mesh": -1.4, "parting_C5–H6_Å": 1.11, "bonded": "O to 1 Al; N to 1 Al"}, "top": {"eV_against_the_top_on_the_structures_mesh": 0.0, "parting_C5–H6_Å": 2.02, "bonded": "H to 1 Al; O to 1 Al; N to 1 Al"}, "after": {"eV_against_the_top_on_the_structures_mesh": -0.29, "parting_C5–H6_Å": 3.17, "bonded": "H to 1 Al; O to 1 Al; N to 1 Al"}}, "at_the_top": {"bonds_to_the_slab_Å": {"H6–Al(s)": [1.69], "O7–Al(s)": [1.82], "N11–Al(s)": [2.18]}, "own_bonds_Å": {"C1–C5": 1.5, "C5–O7": 1.29, "C5–C8": 1.52, "C8–N11": 1.5, "N11–C12": 1.48, "N11–C16": 1.49}, "bader_charge_e": -1.22, "bader_charges_e": {"C1": 0.03, "C5": 0.73, "O7": -1.33, "C8": 0.27, "N11": -1.09, "C12": 0.27, "C16": 0.27}, "work_function_eV": {"clean": 4.09, "with_it": 3.09}, "largest_move_of_a_slab_atom_Å": 0.31, "wavenumbers_cm-1": "436i 68 86 104 120 164 182 208 213 241 261 286 312 347 416 432 457 513 585 729 795 855 897 955 969 991 1009 1074 1123 1148 1175 1206 1269 1333 1340 1351 1378 1384 1406 1410 1417 1419 1426 1429 1438 1446 2862 2878 2905 2910 2931 2993 2995 3001 3022 3037 3051", "structure_Å": "C1 0.00 0.00 3.89; H2 0.11 0.84 4.60; H3 1.00 -0.33 3.59; H4 -0.52 -0.82 4.40; C5 -0.76 0.47 2.68; H6 -0.42 -1.32 1.79; O7 -0.11 1.13 1.79; C8 -2.21 0.89 2.89; H9 -2.36 0.99 3.98; H10 -2.32 1.88 2.43; N11 -3.37 0.07 2.39; C12 -3.28 -1.30 2.96; H13 -2.38 -1.80 2.58; H14 -3.25 -1.23 4.06; H15 -4.17 -1.87 2.66; C16 -4.60 0.72 2.91; H17 -5.48 0.16 2.56; H18 -4.57 0.74 4.01; H19 -4.67 1.75 2.52; Al(s) -0.17 -2.03 0.28; Al(s) -0.29 1.61 0.05; Al(s) -3.59 -0.05 0.22"}}, "run_times": ["a search for a fragment's poses with the learned potential PET-MAD (134 atoms): 1,414 s on 16 vCPUs (Intel Xeon).", "a search for a step's saddles with the learned potential PET-MAD (134 atoms): 2,422 s on 16 vCPUs (Intel Xeon).", "rev-vdW-DF2 search for a saddle and its ends in our DFT code, with the learned potential PET-MAD choosing the steps, 2 runs (134 atoms): 863 to 12,174 s each on 16 vCPUs (Intel Xeon).", "rev-vdW-DF2 relaxation of a slab in our DFT code (115 atoms): 109 s on 16 vCPUs (Intel Xeon).", "rev-vdW-DF2 single point on a slab in our DFT code, with a search for lower electronic states, 3 runs (115 to 134 atoms): 36 to 834 s each on 16 vCPUs (AMD EPYC, Intel Xeon).", "r²SCAN+rVV10 single point on a slab in our DFT code, with a search for lower electronic states, 2 runs (115 to 134 atoms): 228 to 527 s each on 16 vCPUs (AMD EPYC, Intel Xeon).", "optB88-vdW single point on a slab in our DFT code, with a search for lower electronic states, 2 runs (115 to 134 atoms): 135 to 150 s each on 16 vCPUs (Intel Xeon).", "RPBE single point on a slab in our DFT code, with a search for lower electronic states, 2 runs (115 to 134 atoms): 67 to 85 s each on 16 vCPUs (AMD EPYC).", "searches for saddles and their ends with a learned potential, and not DFT (134 atoms): 18 s on one shared H100.", "rev-vdW-DF2 force constants of an adsorbate by finite differences in our DFT code, 4 runs (134 atoms): 791 to 2,800 s each on 16 vCPUs (Intel Xeon)."]}